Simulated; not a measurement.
{"formula": "VO(PO4)", "space_group": "P4/n", "property": "spin–orbit splittings at the band edges", "method": {"name": "r²SCAN with spin–orbit coupling", "program": "dft", "known_error": "In our tests on 11 semiconductors with no atom heavier than tellurium, r²SCAN's split-off energies were typically 5% under the measured ones (in Carrier and Wei, arXiv:cond-mat/0403409), while its gaps are usually too narrow, and its spin splittings have had only one test against measurement (Sakano et al., arXiv:1205.3005)."}, "notes": ["The bands, and so the gap, were made self-consistent with spin–orbit coupling, with no atom moved.", "The crystal has an inversion, which with time reversal keeps every level twofold, so no band's spins are split.", "The remaining notes are on the crystal's structure and ground state.", "The gap in r²SCAN+rVV10 is typically 20 to 30% too narrow, by our tests."], "values": {"r²SCAN_gap_without_the_coupling_eV": 1.84, "r²SCAN_gap_with_the_coupling_eV": 1.84, "valence_top_at": "Γ", "conduction_bottom_at": "M", "valence_spin_splitting_meV": 0, "valence_spin_splitting_coefficient_α_eV_Å": 0, "conduction_spin_splitting_meV": 0, "conduction_spin_splitting_coefficient_α_eV_Å": 0}, "structure": {"origin_choice": 2, "cell": {"a": 6.16, "c": 4.156}, "sites": [["V", "2c", 0.25, 0.25, 0.1235], ["P", "2a", 0.25, 0.75, 0], ["O", "2c", 0.25, 0.25, 0.7458], ["O", "8g", 0.0487, 0.7272, 0.7844]], "relaxed_in": "r²SCAN+rVV10", "starting_structure": "a calculated one from the Materials Project"}, "ground_state": {"method": "r²SCAN+rVV10", "program": "dft", "energy_above_hull_meV_per_atom": 21, "magnetic_order": "none"}, "notes_on_the_results": {"notes": ["Without the coupling, neither edge is a threefold level that lies clear of the other bands, so no split-off energy is given.", "The remaining notes are on the crystal's structure and ground state.", "The crystal lies 21 meV per atom above another structure of this formula, one from the Materials Project in space group P4/n too but with its atoms arranged differently."]}, "run_times": {"this_property": ["r²SCAN single point, 2 runs (14 atoms): 3 s (54 k-points) and 8 s (216 k-points) on 4 vCPUs (AMD EPYC).", "r²SCAN single point with band energies, 2 runs (14 atoms, 54 k-points): 4 s (bands at 6 k-points) and 7 s (bands at 67 k-points) on 4 vCPUs (AMD EPYC).", "r²SCAN+SOC single point with band energies (14 atoms, 54 k-points, with a search for the band edges): 38 s on 16 vCPUs (AMD EPYC).", "Together these used 12 vCPU-minutes."]}}